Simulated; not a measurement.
{"material": "amorphous SiO₂/largely crystalline HfO₂ with an oxide layer of 50% Ra and 50% Yb", "family": "dipole layers between amorphous silica and largely crystalline hafnia", "design": {"dopant": "Yb", "codopant": "Ra", "share": 50}, "added_cations_1e14_per_cm2": {"Ra": 3.63, "Yb": 3.63}, "method": "Learned potentials made this structure. NEP89 quenched the two films, and PET-MAD relaxed them, and then, with every mass set to 25 u, melted the middle of the stack at 5000 K, held it at 3200 K for 4.5 ps, cooled it to 1400 K in 9 ps and then to 100 K, and relaxed it. r²SCAN in VASP at 420 eV (PAW, Γ point, dipole correction) then relaxed it for up to 12 steps, towards 0.12 eV/Å. Atoms tagged 0 stayed where the potentials put them, and those tagged 2 moved as one body. A threshold shift is the vacuum step of a blank, which is the same stack with a layer of HfO₂, less this stack's. The learned potential is poor for open 4f shells, so it melted Lu in place of Yb, and only the DFT relaxation tells the two apart. There Yb is trivalent, with its 4f electrons held in the core, so their levels are left out of the gap. Our DFT code has no PAW file of Eu, Gd or Yb with 4f in the core, so VASP calculated these cells. The undoped ones are our DFT code's.", "check_against_measurements": "This method missed its check: for six elements, differences between mean shifts were 0.32 V off, where 0.25 was allowed and predicting no change gives 0.44. That supports a large change's direction, and not its size. The other quantities are unchecked. No measured shift was compared for Ra. No measured shift was compared for Yb.", "limits": "There is no silicon channel, gate metal or fixed charge, and the layer was put at the interface by hand. The potentials have no explicit long-range electrostatics. PET-MAD's energies favour large dipoles more than r²SCAN's do, so it probably exaggerates differences between layers. The slab's free faces can set its gap. The melt's height is fixed by an assumed volume for each oxide, which the added thickness mostly repeats.", "note": "This is one small glass. Its step scatters from glass to glass by 0.6 to 1.2 V, depending on the layer, so only the mean of many is a prediction. A state's shares are of its weight inside VASP's PAW spheres, and another division would give other shares.", "zero_of_the_shifts": "The blank only adds HfO₂ to HfO₂, which should shift nothing, yet its vacuum step lies 0.26 ± 0.05 V from that of the stack with no layer, for an unknown cause. So the zero of these shifts is unsure by about that much, and those from the blank were mostly more negative than the measured ones.", "threshold_shift_of_all_cells_V": {"mean": -0.791, "standard_error": 0.085, "cells": 128, "mean_from_the_stack_with_no_layer": -0.526}, "r2SCAN": {"vacuum_step_hafnia_less_silica_eV": -1.082, "slab_gap_eV": 4.041, "highest_filled_state_shares": {"O": 0.94, "Si": 0.0, "Hf": 0.06, "Yb": 0.0, "Ra": 0.0}, "lowest_empty_state_shares": {"O": 0.15, "Si": 0.0, "Hf": 0.85, "Yb": 0.0, "Ra": 0.0}, "threshold_shift_V": -0.593, "largest_force_left_eV_per_angstrom": 0.098, "dopants": {"Ra": {"effective_coordination_number": 6.73, "oxygen_bond_angstrom": 2.853, "share_of_its_oxygens_on_Si": 0.22, "share_of_its_oxygens_on_Hf": 0.81}, "Yb": {"effective_coordination_number": 4.54, "oxygen_bond_angstrom": 2.16, "share_of_its_oxygens_on_Si": 0.47, "share_of_its_oxygens_on_Hf": 0.58}}, "Si_O_Si_bridges": 43, "oxygens_on_one_Si": 10, "O_O_bonds": 0}, "structure_from_the_learned_potentials": {"cell_angstrom": [10.5, 10.5, 30.0], "elements": "O O O Si O O O Si Si Si O O O O Si O O O O O O O O O O Si Si O O O Si Si O Si O O Si O O O Si Si Si O Si O O Si O O O O O O O O Si O Si O O Si Si O Si O Si Si O Si O O O Hf O O Hf O O Hf O O O Hf O O Hf Hf Hf O O Hf Hf O O O Hf Hf O O O O O O O Hf O Hf Hf Hf O O O O O O O Hf O O Hf O O Hf O Hf O O O Hf Hf O Hf O O O O O O O O Hf Hf O O O Yb Yb O O O Ra O O Ra O Yb Ra Ra Yb O O", "tags": "100111011010110110000010100110101110001000001010011100100010110000110111221221111112122221112211212222122111121212221111221121111111212112222121111111111111111111", "positions_angstrom": [[10.082, 10.126, 15.516], [8.244, 7.063, 5.356], [1.873, 1.411, 7.175], [2.953, 1.945, 14.578], [1.791, 5.123, 12.479], [2.368, 6.274, 10.345], [1.326, 9.439, 7.444], [8.013, 5.45, 11.361], [9.749, 2.606, 9.815], [7.905, 9.722, 8.652], [6.566, 1.453, 12.151], [9.821, 8.393, 6.634], [9.425, 6.003, 11.853], [4.16, 1.19, 13.883], [4.308, 3.884, 6.564], [2.081, 0.568, 11.844], [5.954, 3.046, 10.078], [9.495, 9.501, 8.981], [7.973, 9.884, 5.441], [5.726, 4.216, 5.841], [7.394, 2.097, 5.708], [3.8, 10.243, 7.67], [10.129, 8.704, 13.496], [7.485, 3.846, 7.758], [7.568, 5.745, 9.79], [7.238, 3.66, 6.145], [0.405, 1.994, 6.925], [0.327, 2.4, 11.067], [7.798, 3.864, 11.79], [1.698, 5.361, 7.911], [5.511, 6.968, 11.822], [2.68, 9.256, 8.292], [3.614, 3.989, 10.718], [2.773, 9.736, 11.281], [8.37, 1.877, 10.256], [7.784, 0.582, 7.771], [1.443, 4.853, 6.381], [3.001, 4.612, 5.87], [1.653, 2.352, 13.562], [8.394, 4.509, 5.366], [8.338, 4.94, 8.616], [3.43, 1.327, 7.565], [1.965, 6.646, 8.85], [0.536, 7.417, 8.907], [5.646, 9.094, 10.736], [4.382, 4.26, 8.168], [9.467, 4.185, 9.562], [0.031, 8.687, 8.037], [7.431, 8.528, 7.613], [2.225, 9.644, 9.77], [4.4, 10.08, 11.038], [4.242, 6.088, 12.26], [0.649, 3.451, 6.288], [0.347, 5.81, 5.577], [6.899, 9.716, 9.942], [4.195, 2.248, 6.477], [9.213, 5.822, 5.892], [9.158, 5.789, 7.519], [7.109, 2.504, 11.108], [9.852, 1.128, 6.044], [5.312, 7.559, 10.292], [0.909, 1.51, 12.331], [8.248, 0.815, 6.217], [3.086, 7.684, 8.232], [8.273, 8.459, 6.198], [10.147, 2.132, 8.32], [3.005, 5.278, 11.485], [4.463, 3.307, 9.51], [3.798, 1.894, 9.037], [9.469, 10.108, 13.948], [2.407, 8.462, 12.132], [5.857, 8.562, 12.363], [9.196, 1.091, 22.368], [5.272, 9.928, 23.069], [7.662, 4.902, 16.59], [3.999, 2.785, 24.266], [5.472, 6.248, 22.756], [7.172, 7.076, 21.707], [9.542, 8.025, 21.96], [8.69, 6.423, 17.576], [10.418, 5.741, 20.692], [8.99, 7.774, 19.18], [4.987, 6.348, 20.433], [2.892, 7.81, 24.013], [4.819, 4.302, 18.281], [1.104, 4.461, 22.573], [5.366, 2.715, 22.726], [7.826, 1.048, 23.904], [0.434, 6.457, 22.556], [7.779, 2.846, 19.398], [4.981, 9.447, 15.739], [0.458, 1.166, 16.644], [2.652, 4.464, 23.876], [3.453, 9.765, 24.461], [8.925, 3.832, 22.109], [0.635, 6.46, 14.41], [0.034, 2.659, 22.833], [4.309, 0.859, 20.204], [6.071, 8.196, 23.558], [6.92, 6.036, 24.254], [3.858, 4.368, 22.23], [6.386, 4.434, 22.349], [8.734, 7.579, 15.991], [8.786, 9.569, 23.866], [1.198, 8.406, 23.103], [5.816, 4.535, 19.96], [10.429, 2.469, 20.502], [8.646, 1.113, 20.032], [9.174, 4.375, 20.142], [8.047, 7.67, 23.428], [7.873, 10.248, 14.122], [9.195, 2.718, 24.386], [7.546, 10.013, 19.754], [1.521, 2.794, 24.438], [1.622, 6.219, 24.317], [1.176, 0.802, 22.898], [9.648, 2.515, 15.917], [7.18, 7.998, 19.893], [5.362, 2.619, 20.584], [6.719, 7.472, 18.018], [10.283, 9.898, 22.305], [3.926, 7.838, 22.355], [2.667, 10.025, 20.184], [8.302, 3.144, 17.262], [6.21, 0.105, 24.644], [0.266, 7.943, 15.574], [5.216, 9.505, 20.827], [2.763, 2.15, 20.251], [1.244, 10.127, 17.92], [3.683, 8.15, 20.241], [1.306, 1.084, 19.53], [9.389, 1.131, 18.176], [7.958, 4.362, 23.751], [3.756, 8.231, 18.216], [6.489, 0.987, 22.34], [0.28, 7.042, 17.456], [10.335, 10.232, 20.338], [6.72, 2.8, 24.234], [9.35, 6.094, 23.764], [3.876, 0.989, 22.39], [4.077, 6.076, 24.275], [3.311, 9.677, 16.814], [2.751, 1.184, 24.037], [6.687, 2.109, 16.729], [1.412, 2.323, 17.958], [10.112, 0.831, 13.044], [5.83, 0.066, 13.483], [0.536, 8.333, 19.146], [2.219, 8.414, 15.819], [9.708, 4.522, 18.195], [6.825, 6.172, 12.231], [5.0, 6.62, 16.188], [4.29, 0.75, 18.167], [3.467, 3.187, 15.483], [10.056, 4.251, 13.926], [7.551, 5.466, 19.584], [4.704, 2.547, 17.077], [7.408, 9.938, 16.81], [2.081, 4.629, 19.35], [0.743, 7.131, 12.391], [1.912, 7.303, 20.416], [2.297, 0.872, 15.695]]}, "structure_after_r2SCAN": {"cell_angstrom": [10.5, 10.5, 30.0], "elements": "O O O Si O O O Si Si Si O O O O Si O O O O O O O O O O Si Si O O O Si Si O Si O O Si O O O Si Si Si O Si O O Si O O O O O O O O Si O Si O O Si Si O Si O Si Si O Si O O O Hf O O Hf O O Hf O O O Hf O O Hf Hf Hf O O Hf Hf O O O Hf Hf O O O O O O O Hf O Hf Hf Hf O O O O O O O Hf O O Hf O O Hf O Hf O O O Hf Hf O Hf O O O O O O O O Hf Hf O O O Yb Yb O O O Ra O O Ra O Yb Ra Ra Yb O O", "tags": "100111011010110110000010100110101110001000001010011100100010110000110111221221111112122221112211212222122111121212221111221121111111212112222121111111111111111111", "positions_angstrom": [[10.057, 10.317, 15.443], [8.244, 7.063, 5.356], [1.873, 1.411, 7.175], [2.942, 2.15, 14.473], [1.806, 5.234, 12.515], [2.381, 6.288, 10.333], [1.326, 9.439, 7.444], [8.014, 5.552, 11.321], [9.742, 2.638, 9.802], [7.905, 9.722, 8.652], [6.555, 1.555, 12.184], [9.821, 8.393, 6.634], [9.429, 6.129, 11.765], [4.091, 1.38, 13.708], [4.308, 3.884, 6.564], [2.012, 0.596, 11.809], [5.939, 3.101, 10.085], [9.495, 9.501, 8.981], [7.973, 9.884, 5.441], [5.726, 4.216, 5.841], [7.394, 2.097, 5.708], [3.8, 10.243, 7.67], [10.113, 8.856, 13.419], [7.485, 3.846, 7.758], [7.559, 5.787, 9.747], [7.238, 3.66, 6.145], [0.405, 1.994, 6.925], [0.341, 2.478, 11.018], [7.793, 3.97, 11.769], [1.698, 5.361, 7.911], [5.499, 7.05, 11.78], [2.68, 9.256, 8.292], [3.568, 3.999, 10.72], [2.772, 9.793, 11.28], [8.352, 1.947, 10.264], [7.784, 0.582, 7.771], [1.443, 4.853, 6.381], [3.001, 4.612, 5.87], [1.629, 2.495, 13.471], [8.394, 4.509, 5.366], [8.338, 4.94, 8.616], [3.43, 1.327, 7.565], [1.965, 6.646, 8.85], [0.536, 7.417, 8.907], [5.63, 9.19, 10.732], [4.382, 4.26, 8.168], [9.479, 4.215, 9.543], [0.031, 8.687, 8.037], [7.431, 8.528, 7.613], [2.226, 9.648, 9.769], [4.387, 10.182, 11.008], [4.275, 6.115, 12.198], [0.649, 3.451, 6.288], [0.347, 5.81, 5.577], [6.909, 9.761, 9.943], [4.195, 2.248, 6.477], [9.213, 5.822, 5.892], [9.158, 5.789, 7.519], [7.098, 2.586, 11.129], [9.852, 1.128, 6.044], [5.297, 7.66, 10.256], [0.896, 1.6, 12.292], [8.248, 0.815, 6.217], [3.086, 7.684, 8.232], [8.273, 8.459, 6.198], [10.147, 2.132, 8.32], [3.001, 5.313, 11.494], [4.442, 3.319, 9.528], [3.798, 1.894, 9.037], [9.427, 10.246, 13.887], [2.465, 8.513, 12.146], [5.811, 8.642, 12.351], [9.089, 1.404, 22.254], [5.166, 10.24, 22.955], [7.585, 5.187, 16.569], [3.892, 3.098, 24.153], [5.365, 6.561, 22.642], [7.066, 7.387, 21.618], [9.43, 8.351, 21.849], [8.642, 6.697, 17.529], [10.302, 6.061, 20.607], [8.956, 8.086, 19.091], [4.889, 6.628, 20.355], [2.785, 8.124, 23.899], [4.764, 4.621, 18.182], [0.997, 4.774, 22.46], [5.259, 3.028, 22.612], [7.719, 1.361, 23.791], [0.328, 6.77, 22.442], [7.716, 3.147, 19.311], [4.92, 9.787, 15.578], [0.397, 1.396, 16.551], [2.545, 4.777, 23.762], [3.346, 10.078, 24.348], [8.822, 4.136, 22.011], [0.528, 6.606, 14.41], [-0.073, 2.972, 22.719], [4.233, 1.153, 20.091], [5.964, 8.509, 23.444], [6.814, 6.348, 24.14], [3.751, 4.681, 22.117], [6.28, 4.746, 22.236], [8.697, 7.845, 15.962], [8.679, 9.882, 23.753], [1.091, 8.719, 22.99], [5.738, 4.836, 19.873], [10.36, 2.777, 20.411], [8.596, 1.417, 19.919], [9.102, 4.661, 20.058], [7.94, 7.983, 23.314], [7.834, 10.349, 14.042], [9.088, 3.031, 24.272], [7.508, 10.319, 19.7], [1.414, 3.107, 24.325], [1.516, 6.532, 24.204], [1.069, 1.115, 22.784], [9.605, 2.761, 15.848], [7.168, 8.302, 19.823], [5.279, 2.921, 20.478], [6.693, 7.75, 17.988], [10.176, 10.211, 22.191], [3.819, 8.151, 22.241], [2.611, 10.316, 20.072], [8.261, 3.416, 17.183], [6.103, 0.418, 24.53], [0.229, 8.132, 15.525], [5.138, 9.801, 20.731], [2.712, 2.443, 20.119], [1.164, 10.404, 17.842], [3.624, 8.445, 20.135], [1.249, 1.385, 19.425], [9.329, 1.428, 18.078], [7.851, 4.674, 23.638], [3.701, 8.525, 18.123], [6.382, 1.3, 22.226], [0.252, 7.292, 17.411], [10.279, 10.546, 20.242], [6.613, 3.113, 24.121], [9.244, 6.407, 23.65], [3.769, 1.302, 22.277], [3.97, 6.389, 24.162], [3.273, 9.928, 16.691], [2.644, 1.497, 23.923], [6.636, 2.42, 16.645], [1.339, 2.582, 17.842], [10.067, 0.985, 13.0], [5.739, 0.155, 13.522], [0.495, 8.62, 19.065], [2.149, 8.691, 15.728], [9.631, 4.804, 18.129], [6.846, 6.307, 12.172], [5.045, 6.757, 16.218], [4.243, 1.023, 18.07], [3.498, 3.41, 15.327], [10.01, 4.302, 13.775], [7.483, 5.764, 19.556], [4.647, 2.834, 17.006], [7.385, 10.192, 16.761], [1.984, 4.951, 19.248], [0.731, 7.222, 12.416], [1.858, 7.6, 20.342], [2.277, 1.128, 15.632]]}, "run_times": ["melt and quench of 2 cells with the learned potential PET-MAD, 64 runs (162 atoms): 2,057 to 6,083 s each on 4 vCPUs (AMD EPYC, Intel Xeon).", "r²SCAN relaxation in VASP, 128 runs (162 atoms): 1,213 to 7,098 s each on 16 vCPUs (AMD EPYC, Intel Xeon).", "HSE06 single point in VASP, 4 runs (162 atoms): 1,849 to 2,240 s each on 16 vCPUs (AMD EPYC, Intel Xeon)."]}